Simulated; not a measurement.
{"formula": "FeNp2N3", "space_group": "Immm", "property": "Bader charges", "method": {"name": "r²SCAN, with Bader's analysis of the density", "program": "our DFT code", "known_error": "In our tests on over 100 crystals, our DFT code's and VASP's mean charges of an element differed by 0.01 e in the median, and by about 0.3 e at most, in perchlorates, where our DFT code's match a calculation with all the electrons."}, "notes": ["Sites are numbered by element in the order of the structure's list, and are given only where an element's atoms differ by 0.05 e or more.", "A Bader charge is not an oxidation state: in a salt it's usually smaller, and in an alloy it also counts how the atoms share the space.", "Our own script averages the atoms' charges, and gives any maximum of the density on a bond between two like atoms of a non-metal or metalloid to those atoms.", "Electrons between the atoms, as in an electride, count as an atom's unless the density has a maximum there.", "The values leave out spin–orbit coupling.", "The remaining notes are on the crystal's structure and ground state.", "A partly filled 5f shell has several states in r²SCAN, and a calculation can end in one that is up to 0.1 eV per atom above the lowest, with another gap and another ranking of the magnetic orders. In our tests, r²SCAN's volumes for metals with moments on uranium, plutonium or americium ran from 6% too small to 15% too large.", "The ground state's moments on neptunium are the spins alone, without the orbital moments that spin–orbit coupling brings. The real moments on neptunium, and their order, may be quite different, and in many such metals they vanish.", "DFT can miss strong correlation in the 5f bands of neptunium, so the real states at the Fermi level may be quite different.", "r²SCAN can give a metal moments that are too large, or that the real one lacks, and can choose the wrong order.", "r²SCAN puts the magnetic metals Cr, Fe and Co too low in energy beside many of their compounds, so this crystal's energy above the hull may be too high."], "values": {"mean_charges_e": {"Fe": 0.85, "Np": 1.93, "N": -1.57}, "charges_of_unlike_sites_e": {"N1": -1.53, "N2": -1.59}, "mean_basin_volumes_Å3": {"Fe": 10.7, "Np": 16.8, "N": 11.1}}, "structure": {"cell": {"a": 3.406, "b": 3.74, "c": 12.194}, "sites": [["Fe", "2a", 0, 0, 0], ["Np", "4i", 0, 0, 0.3553], ["N", "2d", 0.5, 0, 0.5], ["N", "4i", 0, 0, 0.1653]], "relaxed_in": "r²SCAN", "starting_structure": "a guess, made by putting other elements into another crystal's structure, and relaxing or resizing it with learned potentials"}, "ground_state": {"method": "r²SCAN", "program": "our DFT code", "energy_above_hull_meV_per_atom": 32, "magnetic_order": "ferrimagnetic"}, "run_times": {"this_property": ["Our DFT code, r²SCAN single point with Bader charges (6 atoms, 1,125 k-points, spin-polarised): 69 s on 4 vCPUs (AMD EPYC)."]}}